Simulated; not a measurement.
{"formula": "Ba4PoSe3", "space_group": "Pmmm", "property": "relaxed structure and formation energy", "method": {"name": "r²SCAN+rVV10", "program": "our DFT code", "known_error": "On compounds with a large volume per atom in our tests, it missed measured formation enthalpies by 0.06 eV per atom and volumes by 1.7% on average."}, "notes": ["A learned potential took the relaxation's first steps, and DFT finished it. No distortion of lower symmetry was looked for, except any that an order of spins or orbitals brings, so the crystal may be unstable against one.", "The values with spin–orbit coupling rest on a further run, with no atom moved. All the others leave it out. In our tests on six compounds, our DFT code and VASP differed by 0.01 eV per atom on average in the coupling's effect on the formation energy.", "The hull is built from a list of measured and predicted phases of these elements, in the same method. Most of those were relaxed by a learned potential and then loosely by DFT, which in a few left the potential's cell as it was.", "Without spin–orbit coupling, which lowers free atoms of Tl, Pb, Bi and Po, the cohesive energy is too high.", "The density takes Po's mass number as 209.", "A label such as Ba1 counts that element's sites, in the structure's order.", "Our list of phases has no other structure of this formula, so none was compared.", "Nearly all the compounds of Po from which the hull is built are copies of like elements' compounds, so a missing competing phase is likelier than usual.", "Polonium has no stable isotope, so this crystal is radioactive.", "Without spin–orbit coupling, the gap in r²SCAN+rVV10 of a compound of Pb, Bi or Po can be far wider than the real one, as it is in PbTe and Bi₂Te₃.", "With spin–orbit coupling a gap in r²SCAN+rVV10 is usually too narrow, so it needn't be nearer the real one than the gap without."], "values": {"formation_energy_eV_per_atom": -2.23, "energy_above_hull_meV_per_atom": 32, "cohesive_energy_eV_per_atom": 4.66, "band_gap_eV": 1.91, "gap_is_direct": false, "least_direct_gap_eV": 1.93, "density_g_per_cm3": 5.37, "volume_Å3_per_atom": 38.48, "magnetic_order": "none", "formation_energy_with_spin_orbit_eV_per_atom": -2.205, "band_gap_with_spin_orbit_eV": 1.41, "least_direct_gap_with_spin_orbit_eV": 1.43, "dimensions_of_bonding": 3, "is_polar": false, "nearest_neighbours_Å": {"Ba–Se": 3.26, "Ba–Po": 3.39}, "neighbours": {"Ba1": "2 Po at 3.39 Å and 4 Se at 3.40 Å", "Ba2": "6 Se (4 at 3.34 and 2 at 3.39 Å) [BaSe₆ octahedron]", "Ba3": "4 Se (2 at 3.26 and 2 at 3.39 Å) and 2 Po at 3.48 Å [BaSe₄, with angles of 91, 94 and 176°]", "Po": "6 Ba (2 at 3.39 and 4 at 3.48 Å) [octahedron, angles 86 to 94°]", "Se1": "6 Ba (4 at 3.26 and 2 at 3.39 Å)", "Se2": "6 Ba (2 at 3.34, 2 at 3.39 and 2 at 3.40 Å)"}, "lowest_mixture_of_other_formulas": [{"formula": "BaSe", "space_group": "Fm-3m", "share_of_atoms": 0.75, "formation_energy_eV_per_atom": -2.395, "structure_is_from": "the Materials Project"}, {"formula": "BaPo", "space_group": "Fm-3m", "share_of_atoms": 0.25, "formation_energy_eV_per_atom": -1.865, "structure_is_by_analogy": true}], "energy_above_that_mixture_meV_per_atom": 32}, "structure": {"cell": {"a": 4.756, "b": 6.772, "c": 9.557}, "sites": [["Ba", "1a", 0, 0, 0], ["Ba", "1c", 0, 0, 0.5], ["Ba", "2t", 0.5, 0.5, 0.2664], ["Po", "1e", 0, 0.5, 0], ["Se", "1g", 0, 0.5, 0.5], ["Se", "2s", 0.5, 0, 0.2541]], "relaxed_in": "r²SCAN+rVV10", "before_relaxation": {"source": "a guess, made by putting other elements into another crystal's structure, with its cell estimated from like compounds, by learned potentials and a fit to DFT's volumes", "space_group": "Pmmm", "cell": {"a": 4.782, "b": 6.793, "c": 9.586}, "sites": [["Ba", "1a", 0, 0, 0], ["Ba", "1c", 0, 0, 0.5], ["Ba", "2t", 0.5, 0.5, 0.2667], ["Po", "1e", 0, 0.5, 0], ["Se", "1g", 0, 0.5, 0.5], ["Se", "2s", 0.5, 0, 0.2528]]}}, "notes_on_the_results": {"notes": ["Through its 4 Se, Ba1 shares edges with 4 Ba, and corners with 12 Ba (Ba–Se–Ba 91 to 179°). Through its 6 Se, Ba2 shares edges with 12 Ba, and corners with 6 Ba (Ba–Se–Ba 179 to 180°). Through its 4 Se, Ba3 shares edges with 5 Ba, and corners with 10 Ba (Ba–Se–Ba 91 to 180°). That count leaves out Po.", "The formation energy is relative to bcc Ba, simple cubic Po and trigonal Se.", "The relaxed crystal is itself among the listed phases, one built by analogy with a form of Ba₄TeSe₃.", "No moments survive from a start with parallel spins.", "The band gap is indirect, from Γ to the zone-boundary point k = (0.5, 0, 0). The least direct gap lies at Γ. Here k is in the reciprocal axes of the conventional cell."]}, "run_times": {"relaxation_and_ground_state": ["The learned potential PET-MAD, first guess at the structure, which DFT may not use (8 atoms): 11 s on 4 vCPUs (AMD EPYC).", "Our DFT code, r²SCAN+rVV10 single point, 2 runs (8 atoms): 21 s (16 k-points) and 66 s (36 k-points, spin-polarised) on 4 vCPUs (Intel Xeon).", "Our DFT code, r²SCAN+rVV10 relaxation (8 atoms, 36 k-points, 9 steps): 2.7 min on 4 vCPUs (Intel Xeon).", "Our DFT code, r²SCAN+rVV10 relaxation (8 atoms, 120 k-points, 3 steps): 24 s on 16 vCPUs (AMD EPYC).", "Our DFT code, r²SCAN+rVV10 single point with band energies (8 atoms, 36 k-points, bands at 72 k-points): 14 s on 16 vCPUs (Intel Xeon).", "Our DFT code, r²SCAN+rVV10 single point with band energies (8 atoms, 36 k-points, bands at 18 k-points): 32 s on 4 vCPUs (Intel Xeon).", "Our DFT code, r²SCAN+rVV10+SOC single point with band energies, 2 runs (8 atoms, 16 k-points): 44 s (bands at 12 k-points) and 8.9 min (with a search for the band edges over many further k-points) on 16 vCPUs (Intel Xeon).", "Together these used 3.1 vCPU-hours."]}}